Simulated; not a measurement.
{"formula": "LaMoO4Br", "space_group": "Pc", "property": "infrared spectrum", "method": {"name": "r²SCAN, from the harmonic vibrations at Γ and the Born charges", "program": "dft", "known_error": "In our tests of r²SCAN on 200 measured infrared and Raman lines of 41 crystals, half of the frequencies were within 1.6% and nine in ten within 7%, soft ones worst, but no intensity was compared with a measurement."}, "notes": ["By symmetry, the optical modes are 40A′ + 41A″, seen in both Raman and infrared spectra.", "Only a few kinds of bond are examined in naming a mode's motion, so it may also stretch others.", "The lines are at their harmonic, transverse frequencies. Stability away from Γ wasn't calculated. Intensities are areas, averaged over directions and for a mole of the formula as it's written. A relative one has the largest as 100. Brackets give the direction of the field that is absorbed. Only the main shares of the kinetic energy are given.", "The remaining notes are on the crystal's structure and ground state.", "The gap in r²SCAN is typically 20 to 30% too narrow, by our tests."], "values": {"infrared_active_lines": 81, "strongest_line_cm-1": 716, "its_intensity_km_per_mol": 1640, "total_intensity_km_per_mol": 6175, "highest_polar_longitudinal_frequency_cm-1": 988, "lines": [{"frequency_cm-1": 56, "symmetry": "A″ (∥ b)", "relative_intensity": 0, "raman_active": true, "kinetic_energy": "La 63%, Mo 24%"}, {"frequency_cm-1": 60, "symmetry": "A′ (⊥ b)", "relative_intensity": 0, "raman_active": true, "kinetic_energy": "La 55%, Mo 27%"}, {"frequency_cm-1": 62, "symmetry": "A″ (∥ b)", "relative_intensity": 2, "raman_active": true, "kinetic_energy": "Br 76%"}, {"frequency_cm-1": 76, "symmetry": "A′ (⊥ b)", "relative_intensity": 0, "raman_active": true, "kinetic_energy": "Br 74%, Mo 16%"}, {"frequency_cm-1": 87, "symmetry": "A′ (⊥ b)", "relative_intensity": 0, "raman_active": true, "kinetic_energy": "La 88%"}, {"frequency_cm-1": 90, "symmetry": "A′ (⊥ b)", "relative_intensity": 0, "raman_active": true, "kinetic_energy": "La 90%"}, {"frequency_cm-1": 91, "symmetry": "A″ (∥ b)", "relative_intensity": 0, "raman_active": true, "kinetic_energy": "La 50%, Br 36%"}, {"frequency_cm-1": 92, "symmetry": "A″ (∥ b)", "relative_intensity": 0, "raman_active": true, "kinetic_energy": "La 59%, Br 27%"}, {"frequency_cm-1": 96, "symmetry": "A′ (⊥ b)", "relative_intensity": 0, "raman_active": true, "kinetic_energy": "Br 86%"}, {"frequency_cm-1": 101, "symmetry": "A″ (∥ b)", "relative_intensity": 0, "raman_active": true, "kinetic_energy": "Br 69%, La 21%"}, {"frequency_cm-1": 105, "symmetry": "A″ (∥ b)", "relative_intensity": 0, "raman_active": true, "kinetic_energy": "Br 54%, La 32%"}, {"frequency_cm-1": 106, "symmetry": "A′ (⊥ b)", "relative_intensity": 0, "raman_active": true, "kinetic_energy": "Br 89%"}, {"frequency_cm-1": 106, "symmetry": "A′ (⊥ b)", "relative_intensity": 0, "raman_active": true, "kinetic_energy": "Br 85%"}, {"frequency_cm-1": 110, "symmetry": "A″ (∥ b)", "relative_intensity": 0, "raman_active": true, "kinetic_energy": "Br 83%"}, {"frequency_cm-1": 111, "symmetry": "A″ (∥ b)", "relative_intensity": 0, "raman_active": true, "kinetic_energy": "Br 82%"}, {"frequency_cm-1": 117, "symmetry": "A′ (⊥ b)", "relative_intensity": 0, "raman_active": true, "kinetic_energy": "Br 76%"}, {"frequency_cm-1": 121, "symmetry": "A′ (⊥ b)", "relative_intensity": 5, "raman_active": true, "kinetic_energy": "La 44%, Mo 31%, O 18%"}, {"frequency_cm-1": 122, "symmetry": "A″ (∥ b)", "relative_intensity": 0, "raman_active": true, "kinetic_energy": "O 52%, Br 25%, Mo 15%"}, {"frequency_cm-1": 123, "symmetry": "A′ (⊥ b)", "relative_intensity": 2, "raman_active": true, "kinetic_energy": "La 36%, Mo 28%, O 19%"}, {"frequency_cm-1": 128, "symmetry": "A″ (∥ b)", "relative_intensity": 3, "raman_active": true, "kinetic_energy": "O 44%, Mo 26%, La 21%"}, {"frequency_cm-1": 130, "symmetry": "A′ (⊥ b)", "relative_intensity": 14, "raman_active": true, "kinetic_energy": "Br 44%, La 43%"}, {"frequency_cm-1": 132, "symmetry": "A′ (⊥ b)", "relative_intensity": 2, "raman_active": true, "kinetic_energy": "Mo 40%, O 28%, La 19%", "motion": "shifts MoO₄ groups"}, {"frequency_cm-1": 132, "symmetry": "A″ (∥ b)", "relative_intensity": 0, "raman_active": true, "kinetic_energy": "O 33%, La 26%, Mo 22%"}, {"frequency_cm-1": 136, "symmetry": "A″ (∥ b)", "relative_intensity": 16, "raman_active": true, "kinetic_energy": "La 53%, O 25%, Mo 17%"}, {"frequency_cm-1": 144, "symmetry": "A″ (∥ b)", "relative_intensity": 0, "raman_active": true, "kinetic_energy": "Br 43%, O 36%, La 17%"}, {"frequency_cm-1": 146, "symmetry": "A″ (∥ b)", "relative_intensity": 0, "raman_active": true, "kinetic_energy": "La 35%, Mo 26%, O 26%"}, {"frequency_cm-1": 146, "symmetry": "A′ (⊥ b)", "relative_intensity": 0, "raman_active": true, "kinetic_energy": "O 45%, Mo 27%, La 25%"}, {"frequency_cm-1": 148, "symmetry": "A′ (⊥ b)", "relative_intensity": 0, "raman_active": true, "kinetic_energy": "O 63%, Mo 22%"}, {"frequency_cm-1": 151, "symmetry": "A′ (⊥ b)", "relative_intensity": 0, "raman_active": true, "kinetic_energy": "La 56%, O 21%"}, {"frequency_cm-1": 153, "symmetry": "A″ (∥ b)", "relative_intensity": 0, "raman_active": true, "kinetic_energy": "La 47%, O 36%"}, {"frequency_cm-1": 157, "symmetry": "A″ (∥ b)", "relative_intensity": 0, "raman_active": true, "kinetic_energy": "O 51%, La 28%"}, {"frequency_cm-1": 163, "symmetry": "A′ (⊥ b)", "relative_intensity": 2, "raman_active": true, "kinetic_energy": "Mo 35%, O 35%, Br 20%"}, {"frequency_cm-1": 166, "symmetry": "A″ (∥ b)", "relative_intensity": 0, "raman_active": true, "kinetic_energy": "Mo 48%, O 34%", "motion": "shifts MoO₄ groups"}, {"frequency_cm-1": 168, "symmetry": "A″ (∥ b)", "relative_intensity": 0, "raman_active": true, "kinetic_energy": "Mo 40%, O 37%", "motion": "shifts MoO₄ groups"}, {"frequency_cm-1": 170, "symmetry": "A′ (⊥ b)", "relative_intensity": 0, "raman_active": true, "kinetic_energy": "O 58%, Mo 32%"}, {"frequency_cm-1": 174, "symmetry": "A′ (⊥ b)", "relative_intensity": 0, "raman_active": true, "kinetic_energy": "O 66%, Mo 28%"}, {"frequency_cm-1": 187, "symmetry": "A′ (⊥ b)", "relative_intensity": 0, "raman_active": true, "kinetic_energy": "O 95%", "motion": "turns MoO₄ groups"}, {"frequency_cm-1": 188, "symmetry": "A′ (⊥ b)", "relative_intensity": 0, "raman_active": true, "kinetic_energy": "O 89%", "motion": "turns MoO₄ groups"}, {"frequency_cm-1": 195, "symmetry": "A″ (∥ b)", "relative_intensity": 0, "raman_active": true, "kinetic_energy": "O 64%, Mo 23%", "motion": "turns MoO₄ groups"}, {"frequency_cm-1": 197, "symmetry": "A″ (∥ b)", "relative_intensity": 0, "raman_active": true, "kinetic_energy": "Mo 41%, O 36%, La 23%"}, {"frequency_cm-1": 200, "symmetry": "A″ (∥ b)", "relative_intensity": 0, "raman_active": true, "kinetic_energy": "O 55%, Mo 28%, La 16%"}, {"frequency_cm-1": 246, "symmetry": "A′ (⊥ b)", "relative_intensity": 0, "raman_active": true, "kinetic_energy": "O 95%", "motion": "turns MoO₄ groups"}, {"frequency_cm-1": 249, "symmetry": "A′ (⊥ b)", "relative_intensity": 1, "raman_active": true, "kinetic_energy": "O 97%", "motion": "turns MoO₄ groups"}, {"frequency_cm-1": 262, "symmetry": "A″ (∥ b)", "relative_intensity": 0, "raman_active": true, "kinetic_energy": "O 98%"}, {"frequency_cm-1": 267, "symmetry": "A″ (∥ b)", "relative_intensity": 0, "raman_active": true, "kinetic_energy": "O 96%", "motion": "bends MoO₄ groups"}, {"frequency_cm-1": 290, "symmetry": "A′ (⊥ b)", "relative_intensity": 3, "raman_active": true, "kinetic_energy": "O 87%", "motion": "bends MoO₄ groups"}, {"frequency_cm-1": 302, "symmetry": "A′ (⊥ b)", "relative_intensity": 0, "raman_active": true, "kinetic_energy": "O 94%", "motion": "bends MoO₄ groups"}, {"frequency_cm-1": 306, "symmetry": "A′ (⊥ b)", "relative_intensity": 0, "raman_active": true, "kinetic_energy": "O 93%", "motion": "bends MoO₄ groups"}, {"frequency_cm-1": 306, "symmetry": "A″ (∥ b)", "relative_intensity": 0, "raman_active": true, "kinetic_energy": "O 89%", "motion": "bends MoO₄ groups"}, {"frequency_cm-1": 310, "symmetry": "A″ (∥ b)", "relative_intensity": 0, "raman_active": true, "kinetic_energy": "O 87%", "motion": "bends MoO₄ groups"}, {"frequency_cm-1": 311, "symmetry": "A′ (⊥ b)", "relative_intensity": 0, "raman_active": true, "kinetic_energy": "O 92%", "motion": "bends MoO₄ groups"}, {"frequency_cm-1": 325, "symmetry": "A″ (∥ b)", "relative_intensity": 0, "raman_active": true, "kinetic_energy": "O 95%", "motion": "turns MoO₄ groups"}, {"frequency_cm-1": 338, "symmetry": "A″ (∥ b)", "relative_intensity": 0, "raman_active": true, "kinetic_energy": "O 95%", "motion": "bends MoO₄ groups"}, {"frequency_cm-1": 349, "symmetry": "A″ (∥ b)", "relative_intensity": 0, "raman_active": true, "kinetic_energy": "O 93%", "motion": "bends MoO₄ groups"}, {"frequency_cm-1": 350, "symmetry": "A″ (∥ b)", "relative_intensity": 0, "raman_active": true, "kinetic_energy": "O 96%", "motion": "bends MoO₄ groups"}, {"frequency_cm-1": 351, "symmetry": "A′ (⊥ b)", "relative_intensity": 28, "raman_active": true, "kinetic_energy": "O 84%, Mo 15%", "motion": "bends MoO₄ groups"}, {"frequency_cm-1": 362, "symmetry": "A′ (⊥ b)", "relative_intensity": 1, "raman_active": true, "kinetic_energy": "O 82%, Mo 17%", "motion": "bends MoO₄ groups"}, {"frequency_cm-1": 365, "symmetry": "A′ (⊥ b)", "relative_intensity": 3, "raman_active": true, "kinetic_energy": "O 82%, Mo 17%", "motion": "bends MoO₄ groups"}, {"frequency_cm-1": 373, "symmetry": "A′ (⊥ b)", "relative_intensity": 9, "raman_active": true, "kinetic_energy": "O 87%", "motion": "bends MoO₄ groups"}, {"frequency_cm-1": 375, "symmetry": "A″ (∥ b)", "relative_intensity": 2, "raman_active": true, "kinetic_energy": "O 89%", "motion": "bends MoO₄ groups"}, {"frequency_cm-1": 394, "symmetry": "A″ (∥ b)", "relative_intensity": 0, "raman_active": true, "kinetic_energy": "O 90%", "motion": "bends MoO₄ groups"}, {"frequency_cm-1": 417, "symmetry": "A″ (∥ b)", "relative_intensity": 1, "raman_active": true, "kinetic_energy": "O 94%", "motion": "bends MoO₄ groups"}, {"frequency_cm-1": 418, "symmetry": "A″ (∥ b)", "relative_intensity": 0, "raman_active": true, "kinetic_energy": "O 92%", "motion": "bends MoO₄ groups"}, {"frequency_cm-1": 427, "symmetry": "A′ (⊥ b)", "relative_intensity": 0, "raman_active": true, "kinetic_energy": "O 95%", "motion": "bends MoO₄ groups"}, {"frequency_cm-1": 429, "symmetry": "A′ (⊥ b)", "relative_intensity": 0, "raman_active": true, "kinetic_energy": "O 95%", "motion": "bends MoO₄ groups"}, {"frequency_cm-1": 716, "symmetry": "A″ (∥ b)", "relative_intensity": 100, "raman_active": true, "kinetic_energy": "O 76%, Mo 24%", "motion": "stretches Mo–O antisymmetrically"}, {"frequency_cm-1": 717, "symmetry": "A″ (∥ b)", "relative_intensity": 5, "raman_active": true, "kinetic_energy": "O 75%, Mo 24%", "motion": "stretches Mo–O antisymmetrically"}, {"frequency_cm-1": 721, "symmetry": "A′ (⊥ b)", "relative_intensity": 2, "raman_active": true, "kinetic_energy": "O 77%, Mo 23%", "motion": "stretches Mo–O antisymmetrically"}, {"frequency_cm-1": 722, "symmetry": "A′ (⊥ b)", "relative_intensity": 3, "raman_active": true, "kinetic_energy": "O 77%, Mo 23%", "motion": "stretches Mo–O antisymmetrically"}, {"frequency_cm-1": 767, "symmetry": "A′ (⊥ b)", "relative_intensity": 6, "raman_active": true, "kinetic_energy": "O 89%", "motion": "stretches Mo–O antisymmetrically"}, {"frequency_cm-1": 769, "symmetry": "A′ (⊥ b)", "relative_intensity": 65, "raman_active": true, "kinetic_energy": "O 89%", "motion": "stretches Mo–O antisymmetrically"}, {"frequency_cm-1": 779, "symmetry": "A″ (∥ b)", "relative_intensity": 0, "raman_active": true, "kinetic_energy": "O 84%, Mo 16%", "motion": "stretches Mo–O antisymmetrically"}, {"frequency_cm-1": 781, "symmetry": "A″ (∥ b)", "relative_intensity": 2, "raman_active": true, "kinetic_energy": "O 84%, Mo 16%", "motion": "stretches Mo–O antisymmetrically"}, {"frequency_cm-1": 812, "symmetry": "A′ (⊥ b)", "relative_intensity": 0, "raman_active": true, "kinetic_energy": "O 79%, Mo 21%", "motion": "stretches Mo–O antisymmetrically"}, {"frequency_cm-1": 852, "symmetry": "A′ (⊥ b)", "relative_intensity": 39, "raman_active": true, "kinetic_energy": "O 91%", "motion": "stretches Mo–O"}, {"frequency_cm-1": 863, "symmetry": "A″ (∥ b)", "relative_intensity": 0, "raman_active": true, "kinetic_energy": "O 81%, Mo 19%", "motion": "stretches Mo–O antisymmetrically"}, {"frequency_cm-1": 864, "symmetry": "A″ (∥ b)", "relative_intensity": 0, "raman_active": true, "kinetic_energy": "O 81%, Mo 19%", "motion": "stretches Mo–O antisymmetrically"}, {"frequency_cm-1": 903, "symmetry": "A′ (⊥ b)", "relative_intensity": 0, "raman_active": true, "kinetic_energy": "O 98%", "motion": "stretches Mo–O symmetrically"}, {"frequency_cm-1": 928, "symmetry": "A′ (⊥ b)", "relative_intensity": 50, "raman_active": true, "kinetic_energy": "O 91%", "motion": "stretches Mo–O"}, {"frequency_cm-1": 948, "symmetry": "A″ (∥ b)", "relative_intensity": 0, "raman_active": true, "kinetic_energy": "O 96%", "motion": "stretches Mo–O"}, {"frequency_cm-1": 949, "symmetry": "A″ (∥ b)", "relative_intensity": 0, "raman_active": true, "kinetic_energy": "O 96%", "motion": "stretches Mo–O"}]}, "structure": {"cell": {"a": 9.854, "b": 5.863, "c": 8.11, "beta": 90.06}, "sites": [["La", "2a", 0, 0.0457, 0], ["La", "2a", 0.4366, 0.4533, 0.2489], ["Mo", "2a", 0.5788, 0.0029, 0.0353], ["Mo", "2a", 0.8578, 0.4933, 0.7851], ["O", "2a", 0.4915, 0.2673, 0.52], ["O", "2a", 0.4952, 0.261, 0.9701], ["O", "2a", 0.5677, 0.0612, 0.2484], ["O", "2a", 0.6839, 0.491, 0.7425], ["O", "2a", 0.7527, 0.0147, 0.4951], ["O", "2a", 0.8683, 0.4372, 0.9985], ["O", "2a", 0.9411, 0.2327, 0.2703], ["O", "2a", 0.9456, 0.239, 0.7211], ["Br", "2a", 0.1903, 0.4985, 0.9974], ["Br", "2a", 0.2462, 0.0009, 0.2475]], "relaxed_in": "r²SCAN", "starting_structure": "a calculated one from the Materials Project"}, "ground_state": {"method": "r²SCAN", "program": "dft", "energy_above_hull_meV_per_atom": 0, "magnetic_order": "none"}, "notes_on_the_results": {"notes": ["The Born charges, as means over directions and each element's atoms, are 4.78 for La, 5.12 for Mo, −2.13 for O and −1.37 for Br. A line's dipole needn't follow from the mean Born charges, since their principal values run from −4.15 to −0.69 for O and from −1.76 to −1.08 for Br."]}, "run_times": {"this_property": ["r²SCAN DFPT Γ-point phonons, permittivity and Born charges with their ground state (28 atoms, 36 k-points, further k-points of its own for the field's response): 3.2 min on 16 vCPUs (Intel Xeon)."]}}